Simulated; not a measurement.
{"capacitor": "A film of polar (Pca2₁) HfO₂ (001), 8 cation planes thick, at the polar bulk's lattice, between Hf-ended HfN(111) electrodes", "model": "It's a periodic stack at 0 K, which starts as one domain with abrupt, coherent interfaces, though the search may move their outermost anions. One slab of the electrode joins the film's top to the next image's bottom, which shorts the capacitor. The cell's area is 78.5 Å², each plane has 6 of the film's cations, and the electrodes are strained onto it. Unless a change is named, the film starts stoichiometric, with each face ending in half of a plane of O, one for each outermost cation. Polarisation is counted from the cubic fluorite's, with every O kept between its two planes of cations.", "method": "Plane-wave PAW DFT in VASP 6.6.1 at 520 eV, with 2 irreducible k-points, Gaussian smearing of 0.15 eV and no spin. For each face the learned potential PET-MAD proposed structures, from a basin-hopping search of the registry and the outermost atoms' places, at one orientation of the electrode. Where it found several low ones, they were ranked by three DFT steps each, in a film of 6 cation planes whose middle was held as in the bulk. The whole stack's atoms and its third cell vector were then relaxed in r²SCAN+rVV10, with PET-MAD proposing the steps. Every other method is a single point on that structure. A barrier is the distance from the Fermi level to the film's band edge, extrapolated to its outermost cations along the straight line of the electrostatic potential at its middle's atoms, whose slope is the field. In a polar (001) fluorite that line is fitted with a tail from each face, which falls to 31% a plane, so its field is the one that the middle would have without the faces' distortions. r²SCAN+rVV10's edges are those of a crystal that repeats the film's middle, on a Γ-centred mesh and without spin–orbit coupling. Each other method's edges are those, moved by its difference from r²SCAN+rVV10 in the bulk. r²SCAN+rVV10, PBEsol, LDA and RPBE, whose gaps are too small, are each self-consistent in the whole stack, as is TASK, whose gap is wider. The values with HSE06's edges keep r²SCAN+rVV10's potential and Fermi level in the stack. The polarisation is the Berry phase of the crystal that repeats the middle, and the displacement field adds the electrons' response to the film's field, by PBEsol's optical permittivity. A layer's offset is null where it lacks a fifth or more of the bulk's anions. A contact is a pair within 1.2 times the sum of its covalent radii, and isn't a bond where anions lie between two metals.", "known_errors": "These ideal interfaces miss our marks against measured ones, which are rough, oxidised and full of defects. Our 52 barriers with HSE06's edges are a mean of 0.6 eV (28%) off, counting three that we couldn't calculate as wholly wrong, and their changes between electrodes 0.47 eV (94%), with 71% of signs right. In GaN the Fermi level always came out too near the valence band, by up to 1.2 eV. In our own tests, HSE06 in the whole stack differed from its edges alone by a mean of 0.15 eV, and by up to 0.7 (25%). An electrode twice as thick moved two stacks' barriers by up to 0.07 eV (3%), and Quantum ESPRESSO matched VASP's PBEsol barriers to a mean of 0.01 eV (under 1%). The barriers' changes on switching also miss our mark. Eight are a mean of 0.7 eV (130%) from measured ones, which is worse than guessing no change. SrRuO₃'s screening length on BaTiO₃ is 2.1 and 3.4 times two measured ones. An electrode twice as thick moved two stacks' changes by 0.05 eV (14 and 10%). Faces of nearly the same energy can have very different barriers, and the search can miss a lower one. Between HfO₂, Hf₀.₅Zr₀.₅O₂ and ZrO₂ on one electrode, beyond the usual shift between those films, 30% of the barriers differed by over 0.25 eV (14% of their mean), and the worst by 2.5 eV, which can reverse the change on switching. So such a difference may come from the face that was found, and not from the film or electrode.", "numerical_checks": "The relaxation took 7 DFT points, and left a largest force of 0.024 eV/Å. With the faces' tails fitted, r²SCAN+rVV10's voltage across the film, as the top's barrier less the bottom's, is 0.73 V, where a plain line gives 0.54. A single point with spin ended with no moment over 0.05 µB. A finer k-mesh moves PBEsol's barriers by up to 0.010 eV (0.2% of its gap), and the voltage across the film from 0.713 to 0.702 V (by 2%).", "doubts": ["The electrode is strained by up to 5.8%."], "the_film's_bulk": {"lattice": "stress-free", "atoms_in_its_cell": 12, "that_cell's_r²SCAN+rVV10_edges_A": [5.221, 5.012, 5.035], "angles_deg": [90.0, 90.0, 90.0], "gaps_eV": {"r²SCAN+rVV10": 4.95, "PBEsol": 4.36, "LDA": 4.28, "RPBE": 4.54, "TASK": 5.82, "HSE06": 6.12}, "the_polar_phase's_r²SCAN+rVV10_polarisation_across_the_film_uC_per_cm2": 54.8, "its_PBEsol_optical_permittivity": 5.0}, "the_electrodes": {"crystal": "rock-salt HfN", "face": "Hf-ended HfN(111)", "r²SCAN+rVV10_bulk_a_b_c_A": [4.513, 4.513, 4.513], "principal_strains_to_fit_the_film_percent": [-5.5, -5.8], "atomic_planes": 7, "atoms_in_its_first_plane": {"Hf": 10}}, "on_switching": {"about": "The downward state is the upward one inverted. Each polarity has its own lowest interfaces, so these include any change in their bonding or registry, which a real electrode may not follow. The effective screening length is ε₀ times the barrier's change over the displacement field's, and is negative where that bonding outweighs the imperfect screening.", "either_electrode": {"electron_barrier_with_the_polarisation_pointing_away_less_towards_it_eV": {"r²SCAN+rVV10": -0.73, "PBEsol": -0.71, "LDA": -0.71, "RPBE": -0.71, "TASK": -0.74, "the_methods_agree_in_sign": "yes", "PBEsol_on_a_finer_k-mesh": -0.7}, "r²SCAN+rVV10_effective_screening_length_A": -0.052}}, "polarised_upwards": {"outcome": "It stays polar, with 110% of the bulk's polarisation across its middle.", "between_the_outermost_cation_planes_A": 17.53, "barriers_at_the_bottom_and_top_eV": {"HSE06's edges on r²SCAN+rVV10's line-up": {"for_electrons": [1.54, 2.27], "for_holes": [4.63, 3.91]}, "r²SCAN+rVV10": {"for_electrons": [1.12, 1.84], "for_holes": [3.88, 3.16]}, "PBEsol": {"for_electrons": [0.92, 1.63], "for_holes": [3.5, 2.79]}, "LDA": {"for_electrons": [0.85, 1.57], "for_holes": [3.48, 2.77]}, "RPBE": {"for_electrons": [1.02, 1.74], "for_holes": [3.57, 2.86]}, "TASK": {"for_electrons": [1.5, 2.24], "for_holes": [4.37, 3.64]}, "PBEsol_on_a_finer_k-mesh": {"for_electrons": [0.92, 1.62], "for_holes": [3.5, 2.8]}}, "upward_field_in_the_film_MV_per_cm": {"r²SCAN+rVV10": 4.1, "PBEsol": 4.1, "LDA": 4.1, "RPBE": 4.1, "TASK": 4.2}, "r²SCAN+rVV10_in_the_middle": {"upward_polarisation_of_its_structure_at_no_field_uC_per_cm2": 60.1, "upward_displacement_field_uC_per_cm2": 61.9, "strain_across_the_film_percent": -0.3}, "r²SCAN+rVV10_cation_planes_from_the_bottom": {"height_A": [0.0, 2.49, 5.01, 7.52, 10.03, 12.54, 15.04, 17.53], "cations'_offset_above_their_layer's_anions_A": [null, 0.3, 0.31, 0.31, 0.31, 0.32, 0.32, null], "that_offset_in_the_bulk_A": [0.29, 0.29, 0.29, 0.29, 0.29, 0.29, 0.29, 0.29], "states_at_the_Fermi_level_per_eV_and_cation": [0.11, 0.0053, 0.00036, 4.7e-05, 0.0001, 0.0014, 0.015, 0.28], "cations'_mean_Bader_charge_e": [2.3, 2.65, 2.65, 2.65, 2.66, 2.66, 2.65, 2.01]}, "r²SCAN+rVV10_interfaces": {"bottom": {"outermost_cations_to_the_electrode's_first_plane_A": 2.93, "that_plane's_buckling_A": 0.12, "outermost_non-metals'_heights_beyond_those_cations_A": {"O": [1.42, 1.42, 1.57, 1.57, 1.62, 1.62]}, "contacts_from_the_film_to_the_electrode": [{"pair": "O–Hf", "per_nm2": 22.9, "shortest_and_mean_A": [2.15, 2.24]}, {"pair": "Hf–Hf", "per_nm2": 28.0, "shortest_and_mean_A": [3.13, 3.6]}], "Bader_charge_of_the_electrode's_nearer_half_e_per_nm2": 5.89, "outermost_non-metals'_mean_Bader_charges_e": {"O": -1.39}, "search": "PET-MAD relaxed 192 structures, and DFT tried 4. In J/m² over the chosen one they had 0.06, 0.00, 0.07, 0.14 in r²SCAN+rVV10, roughly, and -0.00, 0.00, 0.03, 0.10 on PET-MAD."}, "top": {"outermost_cations_to_the_electrode's_first_plane_A": 2.67, "that_plane's_buckling_A": 0.38, "outermost_non-metals'_heights_beyond_those_cations_A": {"O": [0.31, 0.31, 0.49, 0.5, 1.17, 1.19]}, "contacts_from_the_film_to_the_electrode": [{"pair": "O–Hf", "per_nm2": 12.7, "shortest_and_mean_A": [2.14, 2.27]}, {"pair": "Hf–Hf", "per_nm2": 30.6, "shortest_and_mean_A": [2.94, 3.44]}], "Bader_charge_of_the_electrode's_nearer_half_e_per_nm2": 2.52, "outermost_non-metals'_mean_Bader_charges_e": {"O": -1.36}, "search": "PET-MAD relaxed 192 structures, and DFT tried 4. In J/m² over the chosen one they had 0.05, 0.06, 0.03, 0.00 in r²SCAN+rVV10, roughly, and -0.43, -0.41, -0.38, 0.00 on PET-MAD."}}, "r²SCAN+rVV10_structure": {"formula": "O96Hf88N30", "cell_A": [[5.221, 0.0, 0.0], [0.0, 15.035, 0.0], [0.093, 4.004, 31.332]], "only_these_atoms_are_printed": "those from 0.7 Å inside the outermost cations' planes to 3.7 Å outside", "atoms_x_y_z_A": "Hf 4.37 5.52 -2.99; Hf 4.43 14.54 -2.99; Hf 1.82 13.04 -2.99; Hf 1.76 7.02 -2.98; Hf 4.39 11.53 -2.93; Hf 1.77 1.01 -2.92; Hf 1.79 4.02 -2.91; Hf 4.39 8.52 -2.90; Hf 1.76 10.03 -2.87; Hf 4.38 2.51 -2.87; O 0.88 5.53 -1.62; O 3.50 7.00 -1.62; O 0.96 14.42 -1.57; O 3.57 13.16 -1.57; O 3.58 4.07 -1.42; O 0.96 8.47 -1.42; Hf 2.51 2.58 -0.06; Hf 5.12 9.96 -0.06; Hf 5.06 0.03 0.03; Hf 5.03 4.97 0.03; Hf 2.42 7.58 0.03; Hf 2.45 12.51 0.03; Hf 2.86 9.91 17.45; Hf 0.25 7.65 17.46; Hf 0.08 2.54 17.54; Hf 2.69 15.01 17.54; Hf 0.19 12.70 17.59; Hf 2.81 4.85 17.60; O 1.97 1.85 17.84; O 4.58 0.66 17.84; O 4.15 6.27 18.02; O 1.57 11.31 18.03; O 4.12 11.16 18.70; O 1.48 6.39 18.72; Hf 4.54 0.52 19.99; Hf 1.94 2.00 19.99; Hf 4.50 6.50 20.12; Hf 1.88 11.06 20.13; Hf 4.47 9.51 20.19; Hf 1.86 8.04 20.19; Hf 1.84 14.04 20.33; Hf 4.46 3.51 20.33; Hf 1.83 5.03 20.36; Hf 4.44 12.52 20.37"}}, "run_times": ["r²SCAN+rVV10 relaxation of the film's bulk crystal in VASP (12 atoms): 678 s on 32 vCPUs (AMD EPYC).", "r²SCAN+rVV10, PBEsol, LDA, RPBE, TASK band edges of the film's bulk crystal in VASP (12 atoms): 100 s on 32 vCPUs (AMD EPYC).", "HSE06 band edges of the film's bulk crystal in VASP (12 atoms): 1,671 s on 32 vCPUs (AMD EPYC).", "r²SCAN+rVV10 Berry phases and PBEsol optical permittivity of the film's bulk crystal in VASP (12 atoms): 1,045 s on 32 vCPUs (AMD EPYC).", "r²SCAN+rVV10 relaxation of an electrode's bulk crystal in VASP (8 atoms): 1,082 s on 16 vCPUs (AMD EPYC).", "search for an interface's structure with the learned potential PET-MAD, 2 runs (142 atoms): 640 to 766 s each on 32 vCPUs (AMD EPYC).", "first relaxation of a capacitor with the learned potential PET-MAD, 8 runs (178 to 214 atoms): 13 to 15 s each on 8 vCPUs (AMD EPYC, Intel Xeon).", "r²SCAN+rVV10 relaxation of a capacitor in VASP, with steps from PET-MAD, 8 runs (178 to 214 atoms): 2,157 to 10,892 s each on 32 vCPUs (AMD EPYC, Intel Xeon).", "r²SCAN+rVV10 single point of a capacitor in VASP, with Bader charges by critic2 (214 atoms): 3,018 s on 32 vCPUs (Intel Xeon).", "PBEsol, LDA, RPBE single points of a capacitor in VASP (214 atoms): 3,853 s on 32 vCPUs (AMD EPYC).", "PBEsol single point of a capacitor in VASP (214 atoms): 1,884 s on 32 vCPUs (AMD EPYC).", "r²SCAN+rVV10 single point of a capacitor with spin in VASP (214 atoms): 5,692 s on 32 vCPUs (AMD EPYC).", "TASK single point of a capacitor in VASP (214 atoms): 3,258 s on 32 vCPUs (AMD EPYC).", "r²SCAN+rVV10 band edges and Berry phase of a crystal that repeats the film's middle in VASP (12 atoms): 94 s on 32 vCPUs (AMD EPYC)."]}